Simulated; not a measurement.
{"formula": "AgInCr4Te8", "space_group": "F-43m", "property": "band gap", "method": {"name": "HSE06, without phonons or spin–orbit coupling", "program": "dft", "known_error": "In our tests HSE06 left no gap in two magnets that are measured to have one of about 1 eV or more."}, "notes": ["The calculation keeps the crystal's symmetry, so it could miss a gap that needs orbitals or charges to order, or atoms to pair.", "The remaining notes are on the crystal's structure and ground state.", "r²SCAN+rVV10 can give a metal moments that are too large, or that the real one lacks, and can choose the wrong order."], "caution": "The crystal's structure or ground state is in some doubt; see the notes after the results.", "structure": {"cell": {"a": 11.571}, "sites": [["Ag", "4a", 0, 0, 0], ["In", "4c", 0.25, 0.25, 0.25], ["Cr", "16e", 0.6287, 0.6287, 0.6287], ["Te", "16e", 0.389, 0.389, 0.389], ["Te", "16e", 0.8628, 0.8628, 0.8628]], "relaxed_in": "r²SCAN+rVV10", "starting_structure": "a calculated one, made by putting other elements into a structure from the Materials Project or the Crystallography Open Database and relaxing it with the learned potential PET-OMat"}, "values": {"band_gap_eV": 0.0}, "ground_state": {"method": "r²SCAN+rVV10", "program": "dft", "energy_above_hull_meV_per_atom": 0, "band_gap_eV": 0.0, "band_gap_with_spin_orbit_eV": 0.0, "magnetic_order": "ferromagnetic"}, "notes_on_the_results": {"notes": ["The valence and conduction bands overlap, by at least 0.15 eV.", "It isn't counted as a half-metal in HSE06: the majority spin has a gap of 0.33 eV, but the Fermi level lies at or beyond its lower edge.", "The remaining notes are on the crystal's structure and ground state.", "The ground state's bands, in r²SCAN+rVV10, touch or overlap only slightly, and that functional can close a real gap."]}, "run_times": {"this_property": ["HSE06 single point with band energies, 2 runs (14 atoms, 4×4×4 k-mesh, bands at 1 k-point, spin-polarised): 2.0 to 2.7 min each on 32 vCPUs (AMD EPYC).", "PBEsol+U single point, 6 runs (14 atoms, 2×2×2 k-mesh, spin-polarised): 11 to 56 s each on 4 vCPUs, summing to 3.2 min.", "PBEsol+U search for the lowest filling of the orbitals (14 atoms, 2×2×2 k-mesh, spin-polarised, light settings): 3.5 min on 4 vCPUs (Intel Xeon).", "Together these used 2.9 vCPU-hours."]}}